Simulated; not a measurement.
{"formula": "DyPdGa", "space_group": "Pnma", "property": "electron–phonon coupling and superconductivity", "method": {"name": "Harmonic phonons and their coupling to the electrons by linear response in r²SCAN, without spin–orbit coupling, and then the isotropic Eliashberg equations, with an assumed μ* of 0.13, the conventional value (arXiv:cond-mat/9604124), which we take at the phonons' root mean square energy", "program": "our DFT code", "known_error": "In our tests on 39 superconductors it gave 0.3 to 5.5 times the measured transition temperature, and typically 1.3 times, on 20 its λ was typically 1.5 times the value inferred from experiment, and a few metals that hardly superconduct, or don't, got transitions of up to 12 K, but no crystal in those tests has 4f moments."}, "notes": ["The mesh of phonons stands for a supercell 12 Å wide. The electrons' smearing of 0.4 eV, with which the phonons were calculated, can hide a weak charge-density wave. For the sums over the Fermi surface, the phonons and their coupling were interpolated onto a much denser mesh.", "With an eighth of the points on the mesh for the Fermi surface, λ comes out within 1%, and the transition within 0.1 K. The full mesh's density of states is within 3% of the converged one. The phonons' own mesh wasn't refined. At q = (0, 0, 0.5), q = (0, 0.5, 0.5), q = (0.5, 0, 0.5) and q = (0.5, 0.5, 0.5) in the reciprocal axes of the cell that is given, where a distortion would double the primitive cell, the phonons are merely interpolated, so an instability there could be missed.", "The 4f moments of Dy, which would break the pairs and could remove any transition, are left out.", "Our own script gets the gap at 0 K, which is Δ and not 2Δ, from the isotropic transition by Mitrović's fit, the coherence length from that gap, and the penetration depth from λ and the plasma energy, as means over directions for a crystal without defects.", "The remaining notes are on the crystal's structure and ground state.", "Dy is calculated as trivalent, with its 4f electrons held in the core, so their moment and levels are left out. Its PAW file is pslibrary's, regenerated with an added f projector that was set by agreement with VASP."], "caution": "The crystal's structure or ground state is in some doubt; see the notes after the results.", "values": {"electron_phonon_coupling_lambda": 0.55, "lambda_by_the_element_that_moves": {"Dy": 0.24, "Pd": 0.18, "Ga": 0.13}, "three_lowest_branches_share_of_lambda_percent": 32, "most_strongly_coupled_share_of_the_zone_that_gives_half_of_lambda_percent": 44, "superconducting_temperature_without_4f_moments_K": 1.1, "superconducting_temperature_at_other_mu_star_without_4f_moments_K": {"0.10": 1.7, "0.16": 0.63}, "superconducting_temperature_anisotropic_without_4f_moments_K": 1.1, "superconducting_temperature_by_mcmillans_formula_without_4f_moments_K": 1.2, "superconducting_temperature_by_allen_and_dynes_formula_without_4f_moments_K": 1.3, "superconducting_gap_without_4f_moments_meV": 0.17, "gap_spread_without_4f_moments_percent": 32, "london_penetration_depth_without_4f_moments_nm": 63, "coherence_length_without_4f_moments_nm": 380, "sommerfeld_coefficient_with_phonon_enhancement_mJ_per_K2_per_mol_of_formula_units": 5.7, "states_of_both_spins_at_fermi_level_per_eV_per_atom": 0.52, "plasma_energy_eV": 3.9, "root_mean_square_fermi_speed_1e6_m_per_s": 0.47, "coupling_weighted_logarithmic_mean_phonon_energy_meV": 9.1, "coupling_weighted_root_mean_square_phonon_energy_meV": 12, "lambda_times_mean_square_phonon_energy_meV2": 76, "phonon_energy_below_which_half_of_lambda_lies_meV": 9.4, "highest_phonon_energy_meV": 25}, "structure": {"cell": {"a": 6.928, "b": 4.45, "c": 7.547}, "sites": [["Dy", "4c", 0.0174, 0.25, 0.2002], ["Pd", "4c", 0.2853, 0.25, 0.9065], ["Ga", "4c", 0.1793, 0.25, 0.5781]], "relaxed_in": "r²SCAN", "starting_structure": "a calculated one from the Materials Project"}, "ground_state": {"method": "r²SCAN", "program": "our DFT code", "energy_above_hull_meV_per_atom": 0, "magnetic_order_without_4f_moments": "none"}, "notes_on_the_results": {"notes": ["The anisotropic transition temperature is from equations that let the gap vary over the Fermi surface, and follow the density of states away from the Fermi level. At a quarter of that temperature, the middle 90% of the states at the Fermi level have gaps of 0.15 to 0.20 meV, a spread of 32% of their mean.", "The remaining notes are on the crystal's structure and ground state.", "Learned potentials relaxed some other structures of this formula and put them higher, and DFT didn't calculate them, so one may still be lower."]}, "run_times": {"this_property": ["Our DFT code, r²SCAN single point (12 atoms, 54 k-points): 5 s on 4 vCPUs (AMD EPYC).", "Our DFT code, r²SCAN single point (12 atoms, 400 k-points): 11 s on 16 vCPUs (AMD EPYC).", "Our DFT code, r²SCAN relaxation (12 atoms, 168 k-points, 2 steps): 9 s on 16 vCPUs (AMD EPYC).", "Our DFT code, r²SCAN DFPT electron–phonon coupling with its ground state, Boltzmann resistivity and Eliashberg equations (12 atoms, 216 k-points, 8-point q-mesh, 4,096-point fine k- and q-mesh): 83 min on 60 vCPUs (AMD EPYC).", "Together these used 83 vCPU-hours."]}}